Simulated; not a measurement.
{"formula": "Sn3Sb4", "space_group": "R-3m", "property": "Bader charges", "method": {"name": "r²SCAN+rVV10, with Bader's analysis of the density", "program": "our DFT code", "known_error": "In our tests on over 100 crystals, our DFT code's and VASP's mean charges of an element differed by 0.01 e in the median, and by about 0.3 e at most, in perchlorates, where our DFT code's match a calculation with all the electrons."}, "notes": ["Sites are numbered by element in the order of the structure's list, and are given only where an element's atoms differ by 0.05 e or more.", "A Bader charge is not an oxidation state: in a salt it's usually smaller, and in an alloy it also counts how the atoms share the space.", "Our own script averages the atoms' charges, and gives any maximum of the density on a bond between two like atoms of a non-metal or metalloid to those atoms.", "Electrons between the atoms, as in an electride, count as an atom's unless the density has a maximum there.", "The values leave out spin–orbit coupling."], "structure": {"cell": {"a": 4.355, "c": 74.679}, "sites": [["Sn", "6c", 0, 0, 0.1048], ["Sn", "6c", 0, 0, 0.32], ["Sn", "6c", 0, 0, 0.3925], ["Sb", "6c", 0, 0, 0.0347], ["Sb", "6c", 0, 0, 0.1805], ["Sb", "6c", 0, 0, 0.2499], ["Sb", "6c", 0, 0, 0.4651]], "relaxed_in": "r²SCAN+rVV10", "starting_structure": "a calculated one, made by putting other elements into a structure from the Materials Project or the Crystallography Open Database and relaxing it with the learned potential PET-OMat"}, "values": {"mean_charges_e": {"Sn": 0.33, "Sb": -0.25}, "charges_of_unlike_sites_e": {"Sn1": 0.33, "Sn2": 0.24, "Sn3": 0.42, "Sb1": -0.45, "Sb2": 0.01, "Sb3": -0.46, "Sb4": -0.1}, "mean_basin_volumes_Å3": {"Sn": 26.6, "Sb": 31.1}}, "ground_state": {"method": "r²SCAN+rVV10", "program": "our DFT code", "energy_above_hull_meV_per_atom": 19, "magnetic_order": "none"}, "run_times": {"this_property": ["Our DFT code, r²SCAN+rVV10 single point with Bader charges (14 atoms, 289 k-points): 21 s on 16 vCPUs (AMD EPYC)."]}}